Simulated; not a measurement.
{"formula": "LaSi", "space_group": "Pnma", "property": "magnetic order and moments", "units": {"net spin moment": "μB per formula unit"}, "notes": ["The measured volume is a single paper's, mostly at room temperature, and other papers' can differ from it by 1 or 2%.", "A ground state's magnetic order is among collinear orders.", "A ground state's net spin moment is of the spins alone.", "A hybrid's magnetic order is among a few collinear orders from r²SCAN's search.", "The starting structure is a measured one from the Crystallography Open Database, with 8 atoms in the primitive cell.", "Each ground state has the lowest of a few collinear magnetic orders, which needn't be the real crystal's.", "A method without structure_from relaxed the crystal itself. Its time sums all of its runs on this crystal, with any search of magnetic orders. A method with structure_from starts from that ground state, whose runs its time leaves out, and so does one with relaxed_again_from, which then relaxes the crystal by its own method. Runs on elements and free atoms, which many crystals share, are mostly left out too. Machines differ, so like runs' times can differ severalfold. K-points are counted before symmetry."], "calculated": {"the local density approximation": [{"method": "LDA", "program": "our DFT code", "values": {"magnetic order": "none", "net spin moment": 0.0}, "volume_above_measured_percent": -3.7, "vCPU_hours": 0.32, "longest_run": "Our DFT code, LDA single point (8 atoms, 168 k-points, spin-polarised, light settings): 23 s on 4 vCPUs (Intel Xeon)"}], "GGAs": [{"method": "AM05", "program": "VASP 6.6.1", "values": {"magnetic order": "none", "net spin moment": 0.0}, "volume_above_measured_percent": -1.7}, {"method": "BLYP", "program": "our DFT code", "values": {"magnetic order": "none", "net spin moment": 0.0}, "volume_above_measured_percent": 7.8, "vCPU_hours": 0.27, "longest_run": "Our DFT code, BLYP single point (8 atoms, 144 k-points, spin-polarised, light settings): 25 s on 4 vCPUs (Intel Xeon)"}, {"method": "PBE", "program": "VASP 6.6.1", "values": {"magnetic order": "none", "net spin moment": 0.0}, "volume_above_measured_percent": 2.0}, {"method": "PBE", "program": "our DFT code", "values": {"magnetic order": "none", "net spin moment": 0.0}, "volume_above_measured_percent": 2.1, "vCPU_hours": 0.29, "longest_run": "Our DFT code, PBE single point (8 atoms, 420 k-points): 28 s on 4 vCPUs (Intel Xeon)"}, {"method": "PBEsol", "program": "our DFT code", "values": {"magnetic order": "none", "net spin moment": 0.0}, "volume_above_measured_percent": -1.6, "vCPU_hours": 0.32, "longest_run": "Our DFT code, PBEsol relaxation (8 atoms, 200 k-points, 6 steps): 27 s on 4 vCPUs (Intel Xeon)"}, {"method": "PBEsol", "program": "VASP 6.6.1", "values": {"magnetic order": "none", "net spin moment": 0.0}, "volume_above_measured_percent": -1.6}, {"method": "revPBE", "program": "our DFT code", "values": {"magnetic order": "none", "net spin moment": 0.0}, "volume_above_measured_percent": 3.7, "vCPU_hours": 0.27, "longest_run": "Our DFT code, revPBE relaxation (8 atoms, 200 k-points, 5 steps): 25 s on 4 vCPUs (Intel Xeon)"}, {"method": "RPBE", "program": "our DFT code", "values": {"magnetic order": "none", "net spin moment": 0.0}, "volume_above_measured_percent": 4.4, "vCPU_hours": 0.27, "longest_run": "Our DFT code, RPBE single point (8 atoms, 144 k-points, spin-polarised, light settings): 30 s on 4 vCPUs (Intel Xeon)"}], "GGAs with dispersion forces": [{"method": "BEEF-vdW", "program": "VASP 6.6.1", "values": {"magnetic order": "none", "net spin moment": 0.0}, "volume_above_measured_percent": 1.9}, {"method": "optB86b-vdW", "program": "VASP 6.6.1", "values": {"magnetic order": "none", "net spin moment": 0.0}, "volume_above_measured_percent": 0.4}, {"method": "optB88-vdW", "program": "VASP 6.6.1", "values": {"magnetic order": "none", "net spin moment": 0.0}, "volume_above_measured_percent": 2.1}, {"method": "PBE+D3", "program": "our DFT code", "values": {"magnetic order": "none", "net spin moment": 0.0}, "volume_above_measured_percent": -1.8, "vCPU_hours": 0.26, "longest_run": "Our DFT code, PBE+D3 single point (8 atoms, 432 k-points): 23 s on 4 vCPUs (Intel Xeon)"}, {"method": "rev-vdW-DF2", "program": "VASP 6.6.1", "values": {"magnetic order": "none", "net spin moment": 0.0}, "volume_above_measured_percent": 0.5}, {"method": "revPBE+D3", "program": "our DFT code", "values": {"magnetic order": "none", "net spin moment": 0.0}, "volume_above_measured_percent": -3.2, "vCPU_hours": 0.29, "longest_run": "Our DFT code, revPBE+D3 single point (8 atoms, 168 k-points, spin-polarised, light settings): 22 s on 4 vCPUs (Intel Xeon)"}, {"method": "rVV10", "program": "VASP 6.6.1", "values": {"magnetic order": "none", "net spin moment": 0.0}, "volume_above_measured_percent": 3.8}, {"method": "vdW-DF-cx", "program": "VASP 6.6.1", "values": {"magnetic order": "none", "net spin moment": 0.0}, "volume_above_measured_percent": -0.8}, {"method": "vdW-DF2", "program": "VASP 6.6.1", "values": {"magnetic order": "none", "net spin moment": 0.0}, "volume_above_measured_percent": 9.7}, {"method": "vdW-DF3-opt2", "program": "VASP 6.6.1", "values": {"magnetic order": "none", "net spin moment": 0.0}, "volume_above_measured_percent": 0.1}], "meta-GGAs": [{"method": "LAK", "program": "VASP 6.6.1", "qualified_as": {"net spin moment": "in its own antiferromagnetic order"}, "values": {"magnetic order": "antiferromagnetic", "net spin moment": 0.0}, "volume_above_measured_percent": 5.6}, {"method": "MS2", "program": "VASP 6.6.1", "values": {"magnetic order": "none", "net spin moment": 0.0}, "volume_above_measured_percent": 0.2}, {"method": "revTPSS", "program": "VASP 6.6.1", "values": {"magnetic order": "none", "net spin moment": 0.0}, "volume_above_measured_percent": 0.1}, {"method": "r²SCAN", "program": "VASP 6.6.1", "qualified_as": {"magnetic order": "undecided"}, "values": {"magnetic order": "ferromagnetic", "net spin moment": 0.44}, "volume_above_measured_percent": 2.8}, {"method": "r²SCAN+D3", "program": "our DFT code", "qualified_as": {"magnetic order": "undecided"}, "values": {"magnetic order": "ferromagnetic", "net spin moment": 0.44}, "volume_above_measured_percent": 1.2, "vCPU_hours": 2.2, "longest_run": "Our DFT code, r²SCAN+D3 single point (16 atoms, 96 k-points, spin-polarised, light settings): 1.8 min on 16 vCPUs (Intel Xeon)"}, {"method": "r²SCAN+D4", "program": "our DFT code", "qualified_as": {"magnetic order": "undecided"}, "values": {"magnetic order": "ferromagnetic", "net spin moment": 0.44}, "volume_above_measured_percent": 2.0, "vCPU_hours": 2.0, "longest_run": "Our DFT code, r²SCAN+D4 single point (32 atoms, 48 k-points, spin-polarised, light settings): 90 s on 16 vCPUs (Intel Xeon)"}, {"method": "SCAN", "program": "VASP 6.6.1", "qualified_as": {"magnetic order": "undecided"}, "values": {"magnetic order": "ferromagnetic", "net spin moment": 0.34}, "volume_above_measured_percent": 1.9}], "hybrid functionals": [{"method": "B3LYP", "program": "our DFT code", "values": {"magnetic order": "none", "net spin moment": 0.0}, "volume_above_measured_percent": 6.2, "vCPU_hours": 4.4, "longest_run": "Our DFT code, r²SCAN single point (16 atoms, 96 k-points, spin-polarised, light settings): 10 min on 4 vCPUs (Intel Xeon Platinum 8488C)"}, {"method": "HSE06", "program": "our DFT code", "values": {"magnetic order": "none", "net spin moment": 0.0}, "volume_above_measured_percent": 1.9, "vCPU_hours": 4.1, "longest_run": "Our DFT code, r²SCAN single point (16 atoms, 96 k-points, spin-polarised, light settings): 10 min on 4 vCPUs (Intel Xeon Platinum 8488C)"}, {"method": "HSE06", "program": "VASP 6.6.1", "values": {"magnetic order": "none", "net spin moment": 0.0}, "volume_above_measured_percent": 1.8}, {"method": "HSE06+D3", "program": "our DFT code", "values": {"magnetic order": "none", "net spin moment": 0.0}, "volume_above_measured_percent": -3.5, "vCPU_hours": 4.1, "longest_run": "Our DFT code, HSE06+D3 relaxation (8 atoms, 72 k-points, 5 steps): 3.0 min on 16 vCPUs (Intel Xeon)"}, {"method": "HSEsol", "program": "our DFT code", "values": {"magnetic order": "none", "net spin moment": 0.0}, "volume_above_measured_percent": -0.4, "vCPU_hours": 3.9, "longest_run": "Our DFT code, r²SCAN single point (16 atoms, 96 k-points, spin-polarised, light settings): 10 min on 4 vCPUs (Intel Xeon Platinum 8488C)"}, {"method": "PBE0", "program": "our DFT code", "values": {"magnetic order": "none", "net spin moment": 0.0}, "volume_above_measured_percent": 1.6, "vCPU_hours": 4.8, "longest_run": "Our DFT code, r²SCAN single point (16 atoms, 96 k-points, spin-polarised, light settings): 10 min on 4 vCPUs (Intel Xeon Platinum 8488C)"}, {"method": "r²SCAN0", "program": "our DFT code", "qualified_as": {"magnetic order": "undecided"}, "values": {"magnetic order": "ferromagnetic", "net spin moment": 0.49}, "volume_above_measured_percent": 2.4, "vCPU_hours": 5.7, "longest_run": "Our DFT code, r²SCAN single point (16 atoms, 96 k-points, spin-polarised, light settings): 10 min on 4 vCPUs (Intel Xeon Platinum 8488C)"}, {"method": "r²SCANh", "program": "our DFT code", "qualified_as": {"magnetic order": "undecided"}, "values": {"magnetic order": "ferromagnetic", "net spin moment": 0.49}, "volume_above_measured_percent": 2.7, "vCPU_hours": 4.8, "longest_run": "Our DFT code, r²SCAN single point (16 atoms, 96 k-points, spin-polarised, light settings): 10 min on 4 vCPUs (Intel Xeon Platinum 8488C)"}]}, "without_a_value": [{"methods": ["r²SCAN-L in VASP"], "why": "Our set-up doesn't run it."}, {"methods": ["OFR2 in VASP"], "why": "Our set-up doesn't run it."}]}